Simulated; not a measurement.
{"formula": "CsMgCl3·6H2O", "space_group": "C2/c", "property": "band gap", "method": {"name": "HSE06, without phonons or spin–orbit coupling, but for the values that name the coupling", "program": "dft"}, "structure": {"cell": {"a": 9.462, "b": 9.666, "c": 13.523, "beta": 90.35}, "sites": [["Cs", "4e", 0, 0.4818, 0.25], ["Mg", "4a", 0, 0, 0], ["O", "8f", 0.0842, 0.1887, 0.9623], ["O", "8f", 0.0971, 0.0107, 0.137], ["O", "8f", 0.1805, 0.093, 0.4441], ["H", "8f", 0.0519, 0.2814, 0.9793], ["H", "8f", 0.1244, 0.0708, 0.6748], ["H", "8f", 0.1404, 0.1997, 0.9027], ["H", "8f", 0.146, 0.0891, 0.1669], ["H", "8f", 0.1962, 0.1426, 0.3825], ["H", "8f", 0.2262, 0.4295, 0.5298], ["Cl", "4b", 0, 0.5, 0], ["Cl", "8f", 0.2331, 0.2487, 0.7547]], "relaxed_in": "r²SCAN", "starting_structure": "a measured one from the Crystallography Open Database"}, "values": {"band_gap_eV": 6.4, "gap_type": "direct", "valence_top_at": "Γ", "conduction_bottom_at": "Γ", "least_direct_gap_eV": 6.4, "band_gap_with_spin_orbit_eV": 6.36}, "ground_state": {"method": "r²SCAN", "program": "dft", "energy_above_hull_meV_per_atom": 0, "band_gap_eV": 5.57, "magnetic_order": "none"}, "notes_on_the_results": {"notes": ["The gap with spin–orbit coupling is HSE06's, less the 0.04 eV that the coupling takes from the gap in r²SCAN on this structure.", "The remaining notes are on the crystal's structure and ground state.", "The crystal's relaxation began in space group P1 with 46 atoms in the primitive cell, and ended within 0.03 Å of the higher symmetry of space group C2/c."], "on_the_method": {"known_error": "In our tests on 19 crystals other than halides to which it gave over 6 eV, HSE06 missed the measured gap, mostly an edge of absorption, by 0.65 eV on average, and was usually too narrow."}}, "run_times": {"this_property": ["HSE06 single point with band energies (46 atoms, 8 k-points, bands at 5 k-points): 70 s on 16 vCPUs (AMD EPYC).", "r²SCAN+SOC single point with band energies (46 atoms, 16 k-points, with a search for the band edges over many further k-points): 33 s on 16 vCPUs (AMD EPYC).", "Together these used 27 vCPU-minutes.", "Of these, the runs added for a study of the band edges with spin–orbit coupling (methods run: r²SCAN+SOC) used 8.8 vCPU-minutes.", "A calculation may also rest on runs that weren't added for it."]}}